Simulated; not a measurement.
{"material": "A free film of brookite (Pbca) TiO2 with (010) faces, 2 layers of cations thick, at its crystal's own lattice, bare", "series": ["A free film of brookite (Pbca) TiO2 with (010) faces, at its crystal's own lattice, bare. What changes is the thickness."], "method": "Plane-wave PAW DFT in VASP 6.6.1, with static nuclei and a 600 eV cutoff, on a neutral periodic film of Ti8O16 with 14 Å of vacuum and a dipole correction. It was cut from the crystal's r²SCAN+rVV10 structure (indexed on a cell of 9.167, 5.441 and 5.123 Å at 90.0°, 90.0° and 90.0°), with a face of 5.123 × 9.167 Å at 90.0°. Energies are on a 2×1 k-mesh that is shifted off Γ. Levels are on a 2×2 one with Γ, which can miss a band's edge, and so are HSE06's energies, as differences from r²SCAN+rVV10's. One-shot HSE06 is HSE06's energy and levels on r²SCAN+rVV10's orbitals, without self-consistency. There is no vibrational energy, substrate or electrode. The learned potential PET-MAD, with an electrostatic term of ours, relaxed 1115 arrangements of a face on 3 cuts of the crystal, with the inside held, and then 50 whole films. It also relaxed 1 start made from the forms that like films take at another thickness or strain, in a smaller cell or in a like compound. With steps from PET-MAD, r²SCAN+rVV10 relaxed 5 structures, and this is the lowest. The others ended +1.35, +1.35, +1.36 and +1.36 eV from it. One that only DFT keeps may have little or no barrier against leaving its phase. No larger cell was searched, and no other phase unless this film or a like one fell into it. Every atom was free, with no symmetry. The other functionals' values are single points on that structure and on its crystal's. By our own marks, a film keeps its phase if at most a twentieth of its middle layers' bonds break, as few are new, and as vectors they lie within 0.35 Å of the crystal's on average. A bond that moves by over 1.2 Å counts as broken.", "known_errors": ["r²SCAN+rVV10's bare surface energies, as means over Wulff shapes, against 17 measured on oxides, nearly all by calorimetry on powders: 28% off on average (our mark is 25%), and 7 are too large in size; the changes between them are 79% off (mark 50%), and 37 of 49 go the right way. This missed our marks. The measurements disagree too: monoclinic ZrO2 has 3.45 J/m² by its heat of solution (Radha et al., 2009), and 1.93 by that of adsorbing water (Drazin and Castro, 2015).", "r²SCAN+rVV10's shifts of the outer atoms, against 18 from diffraction on TiO2, Al2O3, MgO and ZnO: 64% off on average (our mark is 40%), and 12 are too large in size; 16 of 18 have the right sign. This missed our marks.", "The crystals' ionisation energies in HSE06, one-shot or self-consistent, against 9 from photoemission on oxides and GaN: 7% off on average (our mark is 10%), and 3 are too large in size; the changes between them are 71% off (mark 50%), and 24 of 27 go the right way. This missed our marks.", "A search with twice the effort, from another seed, found a lower form, by over 0.02 J/m², in 0 of 40 bare films that keep their phase. The largest gain was 0.00 J/m², or 0% of their mean surface energy.", "The records give the forms so found, but a film with no such start may have missed as much.", "In PBEsol, Quantum ESPRESSO's energies for each area differ from VASP's by 1.1% on average, in 82 of our bare films.", "On average over the 83 of our bare TiO2 films that had both, one-shot HSE06 differs from self-consistent HSE06 by 1.2% in the energy for each area, -0.04 eV (-0.4%) in the ionisation energy and +0.40 eV (+10.1%) in the gap.", "All these functionals put the anatase, brookite and α-PbO₂-type crystals under rutile, but calorimetry has the first two 27 and 7 meV per cation over it (Ranade et al., 2002), so comparisons of TiO2's phases are biased against rutile."], "doubts": ["It was cut through a plane of cations, which left at least one face grooved or stepped, with its outer plane only partly filled. Its layers here are equal groups of cations in order of their heights as cut, and one may span two planes.", "Some of these results are doubtful; see the notes after them."], "thickness_at_the_crystal's_density_nm": 0.54, "r²SCAN+rVV10_phase": "Of the 24 bonds that its middle has as cut, it has broken 18, and it has made 7 new. As vectors they lie 1.83 Å from the crystal's. The coordination there is 4.6. So it has left its phase, as it was cut.", "energies": {"about": "The film's energy over that of its crystal, for the area of its two faces, so it's their mean.", "excess_energy_J_per_m2": {"r²SCAN+rVV10": 0.879, "r²SCAN": 0.678, "PBEsol": 0.578, "LDA": 0.822, "one-shot HSE06": 0.55, "HSE06": 0.558, "spread_as_percent_of_the_main_value": 37}, "the_compound's_usual_phase": "rutile (P4₂/mnm)", "the_film's_energy_over_that_phase's_crystal_meV_per_cation": {"r²SCAN+rVV10": 628.0, "r²SCAN": 468.1, "PBEsol": 381.7, "LDA": 570.9, "one-shot HSE06": 360.5, "HSE06": 367.2}, "its_own_crystal's_part_of_that_meV_per_cation": {"r²SCAN+rVV10": -15.8, "r²SCAN": -28.7, "PBEsol": -41.9, "LDA": -31.7, "one-shot HSE06": -42.7, "HSE06": -41.7}}, "r²SCAN+rVV10_stress": {"about": "The film's stress beyond its crystal's, as the mean of its two faces. It's positive where a face would shrink, and x is along the cell's first axis.", "excess_stress_N_per_m": {"xx": 1.12, "yy": 2.07, "xy": 0.01}}, "levels_eV": {"the_top's_vacuum_over_the_bottom's": {"r²SCAN+rVV10": 0.0, "r²SCAN": 0.0, "PBEsol": 0.0, "LDA": 0.0, "HSE06": 0.0}, "about_the_edges": "Against the vacuum beside each face. The film's own edges are its last filled and first empty levels, wherever in the film they lie.", "the_film's_own_edges": {"r²SCAN+rVV10": {"top": {"ionisation_energy": 8.65, "electron_affinity": 4.96}, "bottom": {"ionisation_energy": 8.65, "electron_affinity": 4.96}, "gap": 3.69}, "one-shot HSE06": {"top": {"ionisation_energy": 9.35, "electron_affinity": 4.07}, "bottom": {"ionisation_energy": 9.35, "electron_affinity": 4.07}, "gap": 5.28}, "HSE06": {"top": {"ionisation_energy": 9.41, "electron_affinity": 4.53}, "bottom": {"ionisation_energy": 9.41, "electron_affinity": 4.53}, "gap": 4.88}}}, "r²SCAN+rVV10_structure": {"about": "Coordinations are Hoppe's effective ones, with their weighted bond lengths. An anion's charge is Bader's, with its hydrogens'. A face's anions are those down to 1.2 Å under its outer layer of cations.", "space_group_within_0.05_A": "P2_1/m", "its_cut_leaves_two_like_faces": false, "the_crystal": {"coordination": 5.8, "bond_A": 1.943, "bader_charge_e": 2.35, "anions": ["16 O on 3 cations at 1.96 Å, -1.18 e"]}, "layers_of_cations_from_the_top": {"coordination": [4.6, 4.6], "bond_A": [1.895, 1.895], "bader_charge_e": [2.27, 2.27]}, "each_face's_anions_and_any_foreign_ones_inside": {"top": ["5 O on 2 cations at 1.83 Å, -1.07 e", "1 O on 3 cations at 1.99 Å, -1.20 e", "2 O on 4 cations at 2.07 Å, -1.27 e"], "bottom": ["5 O on 2 cations at 1.83 Å, -1.07 e", "1 O on 3 cations at 1.99 Å, -1.20 e", "2 O on 4 cations at 2.07 Å, -1.27 e"]}, "cell_A": [[5.123, 0.0, 0.0], [0.0, 9.167, 0.0], [0.0, 0.0, 18.8]], "fractional_positions": {"O": "0.2178 0.2077 0.6283; 0.2180 0.5422 0.6283; 0.1937 0.8748 0.6039; 0.6849 0.7233 0.5978; 0.6847 0.0265 0.5976; 0.9186 0.3753 0.5208; 0.4065 0.5187 0.5069; 0.4063 0.2310 0.5069; 0.0934 0.0187 0.4931; 0.0932 0.7309 0.4931; 0.5813 0.8744 0.4791; 0.8149 0.2231 0.4023; 0.8148 0.5264 0.4022; 0.3060 0.3748 0.3961; 0.2817 0.7074 0.3717; 0.2818 0.0420 0.3717", "Ti": "0.3481 0.0645 0.5748; 0.3484 0.6853 0.5747; 0.2079 0.3749 0.5719; 0.8515 0.8748 0.5547; 0.6481 0.3749 0.4453; 0.2918 0.8747 0.4281; 0.1512 0.5643 0.4253; 0.1516 0.1852 0.4252"}}, "notes_on_the_results": {"doubts": ["This film has left the phase that it was cut from, so its values are those of the lowest form that was found, and its energy for each area isn't that phase's surface energy. ", "A further search with PET-MAD did find a form that passes our marks. We set that aside, since its surface energy is well above like films'."]}, "run_times": ["a crystal's r²SCAN+rVV10 relaxation in VASP, with steps from PET-MAD, 2 runs (12 to 24 atoms): 394 to 976 s each on 16 vCPUs (AMD EPYC, Intel Xeon).", "a search of the faces with the learned potential PET-MAD, 3 runs (24 atoms): 289 to 524 s each on 16 vCPUs (AMD EPYC, Intel Xeon).", "a film's r²SCAN+rVV10 relaxation in VASP, with steps from PET-MAD, 5 runs (24 atoms): 323 to 2,178 s each on 8 vCPUs (AMD EPYC, Intel Xeon).", "relaxations with the learned potential PET-MAD, 2 runs (24 atoms): 32 to 35 s each on 8 vCPUs (AMD EPYC).", "a film's r²SCAN+rVV10 relaxation in VASP, with steps from PET-MAD (24 atoms): 378 s on 16 vCPUs (Intel Xeon).", "a film's single points in VASP, in r²SCAN+rVV10, r²SCAN, PBEsol and the LDA, with Bader's charges by critic2 (24 atoms): 301 s on 16 vCPUs (AMD EPYC).", "a film's one-shot HSE06 single point in VASP, after one in r²SCAN+rVV10 (24 atoms): 414 s on 16 vCPUs (AMD EPYC).", "a film's HSE06 single point in VASP, after one in r²SCAN+rVV10 (24 atoms): 2,724 s on 16 vCPUs (AMD EPYC).", "a crystal's single points in VASP, in r²SCAN+rVV10, r²SCAN, PBEsol and the LDA, with Bader's charges by critic2, 2 runs (6 to 24 atoms): 170 to 561 s each on 8 vCPUs (AMD EPYC).", "a crystal's one-shot HSE06 single point in VASP, after one in r²SCAN+rVV10, 2 runs (24 atoms): 275 to 318 s each on 16 vCPUs (AMD EPYC).", "a crystal's HSE06 single point in VASP, after one in r²SCAN+rVV10, 3 runs (6 to 24 atoms): 2,179 to 6,388 s each on 32 vCPUs (AMD EPYC).", "a crystal's single points in VASP, in r²SCAN+rVV10, r²SCAN, PBEsol and the LDA, with Bader's charges by critic2 (24 atoms): 640 s on 16 vCPUs (AMD EPYC).", "a crystal's r²SCAN+rVV10 relaxation in VASP, with steps from PET-MAD, 2 runs (6 atoms): 218 to 370 s each on 8 vCPUs (AMD EPYC, Intel Xeon).", "a crystal's one-shot HSE06 single point in VASP, after one in r²SCAN+rVV10 (6 atoms): 351 s on 8 vCPUs (AMD EPYC)."]}